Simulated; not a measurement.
{"formula": "LaCuOS", "space_group": "P4/nmm", "property": "point defect", "of": {"defect": "N on O's site"}, "method": {"name": "DD-RSH-CAM supercell at one k-point, with the atoms held where r²SCAN left them after a search in PBEsol, and corrected for its size", "program": "VASP 6.6.1, with our DFT code for the band gap and the permittivities, and pydefect 0.10.1 for the correction", "known_error": "Four deep acceptors' levels were 0.4 to 1.2 eV deeper than measured."}, "notes": ["Charges from +1 to −1 were calculated, in a supercell of 64 atoms whose images lie 11.3 Å apart. There, at one mean-value k-point, away from Γ, VASP relaxed nine defect structures with PBEsol, and then, with r²SCAN, the best at each charge that the defect held. A relaxation stops, often at its first step in the second functional, once it is predicted to gain under 4 meV more in the first or 8 meV in the second, and that gain is counted. One that runs out of steps may have up to 50 meV left. The size correction (after Kumagai and Oba) uses a static permittivity of 17 to 23 by axis.", "Only the nearest neighbours are listed, so longer bonds may be left out.", "The remaining notes are on the crystal's structure and ground state.", "r²SCAN puts Cu's and Ag's filled d levels too high, so such a compound's gap is typically 0.6 to 1.1 eV too narrow, and can close."], "caution": "Some of these results are doubtful; see the notes after them.", "values": {"host_band_gap_eV": 3.54, "stable_charges": [1, -1], "further_charges_may_be_stable": true, "transition_levels": [{"charges": "+1/-1", "above_valence_band_eV": 0.25, "below_conduction_band_eV": 3.3}]}, "structure": {"origin_choice": 2, "cell": {"a": 3.98, "c": 8.536}, "sites": [["La", "2c", 0.25, 0.25, 0.3515], ["Cu", "2a", 0.75, 0.25, 0], ["O", "2b", 0.75, 0.25, 0.5], ["S", "2c", 0.25, 0.25, 0.8419]], "relaxed_in": "r²SCAN", "starting_structure": "a measured one from the Crystallography Open Database"}, "ground_state": {"method": "r²SCAN", "program": "our DFT code", "energy_above_hull_meV_per_atom": 0, "magnetic_order": "none"}, "notes_on_the_results": {"notes": ["VASP then ran DD-RSH-CAM on three of the defect's structures and on the perfect cell, with the atoms held. Those are the states that were stable in r²SCAN or might become so, and the hybrid hasn't tested any other charge. The valence-band top is the perfect cell's highest level, moved by r²SCAN's step from its k-point to the true top, and the gap of 3.5 eV is DD-RSH-CAM's by our DFT code. DD-RSH-CAM's share of exact exchange falls from 100% at short range to 15% at long range, which is the inverse of the crystal's electronic permittivity, and is half way between at 0.3 Å. In our tests DD-RSH-CAM gives Cu₂O its measured gap, but makes those of CuCl, CuBr and CuI 0.5 to 0.8 eV too wide.", "As the Fermi level rises through the gap, the defect's charge goes from +1 to −1. (+1/−1) lies 0.25 eV above the valence-band top and 3.30 eV below the conduction-band bottom. It takes more than one electron at once (negative U), and there the charge 0 lies 0.21 eV higher by a hydrogen-like estimate.", "Counting from the valence-band top, the study from r²SCAN's energies, in HSE06's gap of 2.9 eV, has (0/−1) shallow, about 0.04 eV from the valence-band top by a hydrogen-like model.", "At a charge of −1, it has 4 La at 2.31 Å and 4 O at 2.86 Å, where O had 4 La at 2.36 Å and 4 O at 2.81 Å. At a charge of +1, it has 3 O at 1.53 to 2.91 Å and 2 La at 2.39 Å, where O had 4 La at 2.36 Å and 4 O at 2.81 Å (of which 2 La are now 2.62 Å away and 1 O is now 3.22 Å away), and lies 0.5 Å off the site, and one O atom has moved 0.8 Å towards the defect's site.", "In DD-RSH-CAM some of the charge is in a band at a charge of 0, so that state is left out.", "Much of the conduction-band bottom lies on La, whose 4f levels r²SCAN misplaces, so the defect's levels are less sure than usual.", "These further numbers aren't settled. A state at a charge of 0 isn't counted, since some of the charge is in a band. If it is counted, then by DD-RSH-CAM's own states, at +1, 0 and −1, (+1/0) lies 0.20 eV above the valence-band top, and (0/−1) lies 0.30 eV above the valence-band top. The energy of so spread a hole depends on the cell. At its one k-point, the perfect crystal's highest filled level lies 0.11 eV below the valence-band top, and the hole gains up to 0.26 eV by exchange with itself.", "A charge of 0 came out stable in r²SCAN, and here its energy is only an estimate, so the level that skips it may be false."]}, "run_times": {"this_property": ["Our DFT code, r²SCAN DFPT permittivity and Born charges with their ground state (8 atoms, 100 k-points, further k-points of its own for the field's response): 58 s on 4 vCPUs (Intel Xeon).", "Our DFT code, RPA@r²SCAN dielectric matrix at one q-point with its ground state (8 atoms, 4 k-points, 1,213 empty bands, 150 eV screening cutoff): 17 s on 16 vCPUs (Intel Xeon).", "Our DFT code, DD-RSH-CAM single point (8 atoms, 64 k-points): 32 s on 16 vCPUs (Intel Xeon).", "Our DFT code, r²SCAN single point (8 atoms, 64 k-points): 6 s on 4 vCPUs (AMD EPYC).", "Our DFT code, HSE06 single point (8 atoms, 64 k-points): 16 s on 16 vCPUs (AMD EPYC).", "Our DFT code, r²SCAN single point with band energies (8 atoms, 128 k-points, bands at 4 k-points): 6 s on 4 vCPUs (AMD EPYC).", "Our DFT code, r²SCAN DFPT Γ-point phonons, permittivity and Born charges with their ground state (8 atoms, 100 k-points, further k-points of its own for the field's response): 33 s on 16 vCPUs (AMD EPYC).", "pydefect, finite-size charge corrections, 11 runs: 2 to 4 s each on 4 vCPUs, summing to 30 s.", "Its runs, timed or not, include those on the perfect crystal, and the semilocal search for the defect's structures."]}}